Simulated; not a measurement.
{"formula": "Ca5Bi6O8Br12", "space_group": "Immm", "property": "electric field gradients and quadrupole couplings", "method": {"name": "r²SCAN", "program": "dft", "known_error": "In our tests on 74 crystals, 83 quadrupole couplings of various elements lay typically 10% from the measured ones, and within 25% four times in five, though small ones can be far off."}, "notes": ["The gradients are for atoms at rest. Vzz is the tensor's principal value of largest size. A coupling is the size of eQVzz/h, for the isotope's tabulated quadrupole moment Q (Stone, IAEA, INDC(NDS)-0833, 2021, and for Bi arXiv:2503.19488). A site's number counts its element's sites in the structure's order. The gradients are calculated with harder PAW data than usual, which can change the gradients at elements other than Bi by about a tenth.", "Spin–orbit coupling is left out, which can move the gradients at and beside Bi. In our tests it moved some heavy elements' by next to nothing, and Bi's in Bi₂Se₃ by over half.", "The remaining notes are on the crystal's structure and ground state.", "The gap in r²SCAN is typically 20 to 30% too narrow, by our tests.", "With spin–orbit coupling a gap in r²SCAN is usually too narrow, so it needn't be nearer the real one than the gap without."], "caution": "Some of these results are doubtful; see the notes after them.", "values": {"sites": {"Ca1": {"Vzz_1e21_V_per_m2": -1.65, "asymmetry": 0.65, "isotope": "43Ca", "quadrupole_coupling_size_MHz": 1.63, "highest_NQR_line_MHz": 0.333}, "Ca2": {"Vzz_1e21_V_per_m2": -0.39, "asymmetry": 0.03, "isotope": "43Ca", "quadrupole_coupling_size_MHz": 0.381, "highest_NQR_line_MHz": 0.082}, "Ca3": {"Vzz_1e21_V_per_m2": 2.15, "asymmetry": 0.29, "isotope": "43Ca", "quadrupole_coupling_size_MHz": 2.12, "highest_NQR_line_MHz": 0.451}, "Bi1": {"Vzz_1e21_V_per_m2": -13.5, "asymmetry": 0.02, "Vzz_axis": "along c", "isotope": "209Bi", "quadrupole_coupling_size_MHz": 138, "highest_NQR_line_MHz": 23.0}, "Bi2": {"Vzz_1e21_V_per_m2": -17.3, "asymmetry": 0.04, "Vzz_axis": "along c", "isotope": "209Bi", "quadrupole_coupling_size_MHz": 177, "highest_NQR_line_MHz": 29.5}, "O": {"Vzz_1e21_V_per_m2": -4.93, "asymmetry": 0.55, "isotope": "17O", "quadrupole_coupling_size_MHz": 3.05, "highest_NQR_line_MHz": 0.869}, "Br1": {"Vzz_1e21_V_per_m2": -13.2, "asymmetry": 0.0, "isotope": "79Br", "quadrupole_coupling_size_MHz": 98.6, "highest_NQR_line_MHz": 49.3}, "Br2": {"Vzz_1e21_V_per_m2": 10.1, "asymmetry": 0.37, "isotope": "79Br", "quadrupole_coupling_size_MHz": 75.1, "highest_NQR_line_MHz": 38.4}, "Br3": {"Vzz_1e21_V_per_m2": -9.82, "asymmetry": 0.96, "isotope": "79Br", "quadrupole_coupling_size_MHz": 73.3, "highest_NQR_line_MHz": 41.9}, "Br4": {"Vzz_1e21_V_per_m2": 4.67, "asymmetry": 0.35, "isotope": "79Br", "quadrupole_coupling_size_MHz": 34.9, "highest_NQR_line_MHz": 17.8}, "Br5": {"Vzz_1e21_V_per_m2": -5.76, "asymmetry": 0.17, "isotope": "79Br", "quadrupole_coupling_size_MHz": 43.0, "highest_NQR_line_MHz": 21.6}, "Br6": {"Vzz_1e21_V_per_m2": 4.06, "asymmetry": 0.17, "isotope": "79Br", "quadrupole_coupling_size_MHz": 30.3, "highest_NQR_line_MHz": 15.2}}}, "structure": {"cell": {"a": 5.662, "b": 11.312, "c": 23.133}, "sites": [["Ca", "2a", 0, 0, 0], ["Ca", "4h", 0, 0.2358, 0.5], ["Ca", "4j", 0.5, 0, 0.197], ["Bi", "4i", 0, 0, 0.2981], ["Bi", "8l", 0, 0.2567, 0.2006], ["O", "16o", 0.2426, 0.1281, 0.2493], ["Br", "2b", 0, 0.5, 0.5], ["Br", "2c", 0.5, 0.5, 0], ["Br", "4g", 0, 0.2484, 0], ["Br", "4i", 0, 0, 0.1256], ["Br", "4j", 0.5, 0, 0.3698], ["Br", "8l", 0, 0.2638, 0.3755]], "relaxed_in": "r²SCAN", "starting_structure": "a guess, made by putting other elements into another crystal's structure, and relaxing or resizing it with learned potentials"}, "ground_state": {"method": "r²SCAN", "program": "dft", "energy_above_hull_meV_per_atom": 0, "magnetic_order": "none"}, "notes_on_the_results": {"notes": ["By Löwdin's projections, Bi1's p orbital along the axis of Vzz holds 0.61 electrons, and the two across it 0.55 each on average; Bi2's p orbital along the axis of Vzz holds 0.63 electrons, and the two across it 0.55 each on average. These counts move charge from anions to cations, so they compare only between sites with like neighbours, and to about 0.03 electron. In our tests an imbalance of under 0.2 electron followed the gradient poorly.", "Where the asymmetry is near 1, Vzz's sign and axis say little.", "The remaining notes are on the crystal's structure and ground state.", "The ground state's band edges weren't searched for again with spin–orbit coupling, so its gap with that may be too wide."]}, "run_times": {"this_property": ["r²SCAN single point with electric field gradients (31 atoms, 60 k-points, 800 eV cutoff): 77 s on 16 vCPUs (Intel Xeon).", "r²SCAN single point (31 atoms, 60 k-points): 29 s on 16 vCPUs (Intel Xeon).", "Together these used 28 vCPU-minutes."]}}